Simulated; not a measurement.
{"formula": "Hf10Si7", "space_group": "P-31m", "property": "electric field gradients and quadrupole couplings", "method": {"name": "r²SCAN", "program": "dft", "known_error": "In our tests on 74 crystals, 83 quadrupole couplings of various elements lay typically 10% from the measured ones, and within 25% four times in five, though small ones can be far off."}, "notes": ["The gradients are for atoms at rest. Vzz is the tensor's principal value of largest size. A coupling is the size of eQVzz/h, for the isotope's tabulated quadrupole moment Q (Stone, IAEA, INDC(NDS)-0833, 2021). A site's number counts its element's sites in the structure's order.", "Spin–orbit coupling is left out, which can move the gradients at and beside Hf. In our tests it moved some heavy elements' by next to nothing, and Bi's in Bi₂Se₃ by over half."], "caution": "Some of these results are doubtful; see the notes after them.", "values": {"sites": {"Hf1": {"Vzz_1e21_V_per_m2": 3.68, "asymmetry": 0.0, "Vzz_axis": "along c (towards a neighbouring Hf)", "isotope": "177Hf", "quadrupole_coupling_size_MHz": 300, "highest_NQR_line_MHz": 64.2}, "Hf2": {"Vzz_1e21_V_per_m2": 2.45, "asymmetry": 0.0, "Vzz_axis": "along c (towards a neighbouring Hf)", "isotope": "177Hf", "quadrupole_coupling_size_MHz": 200, "highest_NQR_line_MHz": 42.8}, "Hf3": {"Vzz_1e21_V_per_m2": 12.4, "asymmetry": 0.22, "Vzz_axis": "at 82° to its shortest bond (to Si)", "isotope": "177Hf", "quadrupole_coupling_size_MHz": 1007, "highest_NQR_line_MHz": 215}, "Si1": {"Vzz_1e21_V_per_m2": -0.89, "asymmetry": 0.0}, "Si2": {"Vzz_1e21_V_per_m2": 2.81, "asymmetry": 0.52}}}, "structure": {"cell": {"a": 7.967, "c": 5.586}, "sites": [["Hf", "2c", "1/3", "2/3", 0], ["Hf", "2d", "1/3", "2/3", 0.5], ["Hf", "6k", 0.2635, 0, 0.2612], ["Si", "1a", 0, 0, 0], ["Si", "6k", 0.3911, 0, 0.7539]], "relaxed_in": "r²SCAN", "starting_structure": "a guess, made by putting other elements into a known structure and scaling its cell"}, "ground_state": {"method": "r²SCAN", "program": "dft", "energy_above_hull_meV_per_atom": 82, "magnetic_order": "none"}, "notes_on_the_results": {"notes": ["At Hf2, a coarser mesh of k-points changes the gradient by 10%.", "At Si1 and Si2, a coarser mesh of k-points may change the gradient by up to a quarter, or by 0.04 × 10²¹ V/m² where it is small."]}, "run_times": {"this_property": ["r²SCAN single point with electric field gradients, 2 runs (17 atoms): 18 s (324 k-points) and 25 s (768 k-points) on 16 vCPUs (AMD EPYC)."]}}